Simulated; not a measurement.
{"formula": "Sc2FeAl4Si2", "space_group": "I4/mmm", "property": "plasma frequency and Fermi velocity", "method": {"name": "r²SCAN", "program": "The DFT code and BoltzTraP2 26.3.1", "known_error": "In our tests on 28 metals, its plasma frequencies missed the measured ones by 13% in the median and were mostly too high, most of all in the magnets Fe and FeSn, at 1.7 and 2.6 times the measured."}, "notes": ["BoltzTraP2 interpolated the bands from 2244 irreducible k-points. The sums over the Fermi surface are at 300 K, without spin–orbit coupling. The plasma frequency is Drude's, unscreened. All electrons are taken to have one mean free path λ, which isn't calculated. Correlations that make electrons heavier are left out.", "These are the figures of the magnetic order that is given, and can change much with that order.", "The remaining notes are on the crystal's structure and ground state.", "r²SCAN puts the magnetic metals Cr, Fe and Co too low in energy beside many of their compounds, so one that has been made can seem unstable, most of all where that element is among its competing phases.", "r²SCAN can give a metal moments that are too large, or that the real one lacks, and can choose the wrong order."], "structure": {"cell": {"a": 3.986, "c": 18.806}, "sites": [["Sc", "4e", 0, 0, 0.1861], ["Fe", "2a", 0, 0, 0], ["Al", "8g", 0, 0.5, 0.0703], ["Si", "4e", 0, 0, 0.3322]], "relaxed_in": "r²SCAN", "starting_structure": "a calculated one, made by putting other elements into a structure from the Materials Project or the Crystallography Open Database and relaxing it with the learned potential PET-OMat"}, "values": {"plasma_frequency_eV": 2.58, "rms_fermi_velocity_1e5_m_per_s": 3.22, "resistivity_times_mean_free_path_1e-16_ohm_m2": 26.0, "lowest_plasma_frequency_eV": 2.53, "highest_plasma_frequency_eV": 2.6, "resistivity_times_mean_free_path_along_best_axis_1e-16_ohm_m2": 24.3, "resistivity_times_mean_free_path_along_worst_axis_1e-16_ohm_m2": 27.0}, "ground_state": {"method": "r²SCAN", "program": "dft", "energy_above_hull_meV_per_atom": 31, "magnetic_order": "antiferromagnetic"}, "notes_on_the_results": {"notes": ["The plasma frequency is 2.60 eV in the ab plane and 2.53 along c, with a root mean square of 2.58. On their own k-mesh, these sums have 0.41 states per eV and atom at the Fermi level.", "The resistivity times λ is 27.0 × 10⁻¹⁶ Ω m² in the ab plane and 24.3 along c, with a harmonic mean of 26.0."]}, "run_times": {"this_property": ["r²SCAN single point with band energies, 13 runs (18 atoms, 336 k-points, spin-polarised): from 26 s (bands at 132 k-points) to 56 s (bands at 561 k-points) on 16 vCPUs (AMD EPYC), summing to 9.0 min.", "BoltzTraP2, band interpolation and Boltzmann transport, 5 runs (18 atoms, 16 bands): from 3 s (56 irreducible k-points) to 29 s (2,244 irreducible k-points) on 4 vCPUs (Intel Xeon), summing to 48 s.", "Together these used 2.5 vCPU-hours."]}}